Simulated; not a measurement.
{"formula": "RbTi2Br8", "space_group": "P-1", "property": "relaxed structure and formation energy", "method": {"name": "r²SCAN+U+rVV10 (U = 1.4 eV on Ti)", "program": "dft", "known_error": "On oxides and halides with a U in our tests, it missed measured formation enthalpies by 0.03 eV per atom and volumes by 2% on average. Its competing phases and elements may have used any of our builds. Put on one zero, their energies agreed within 0.13 meV per atom in nine of ten, but about one magnetic run in fifty ended in another state."}, "notes": ["The hull is built from a list of measured and predicted phases of these elements, in the same method. Most of those were relaxed by a learned potential and then loosely by DFT, which in a few left the potential's cell as it was.", "The energies of the metals with a U, and of O₂, F₂ and Cl₂, each have a shift that is fitted to measured formation enthalpies.", "The states at the Fermi level are averaged over about 0.1 eV.", "A label such as Br1 counts that element's sites, in the structure's order.", "The formation energy is relative to bcc Rb, Ti's fitted energy and solid Br₂.", "Our list of phases has no other structure of this formula, so none was compared.", "r²SCAN+U+rVV10 can choose the wrong magnetic order, or give one to a crystal that really has none.", "A U can give moments to a compound with one d electron that really has none, as it does the metal SrVO₃, and VO₂, whose ions really pair.", "With a U, an order of the d orbitals can distort a crystal far more than it really does."], "caution": "Some of these results are doubtful; see the notes after them.", "values": {"formation_energy_eV_per_atom": -1.374, "energy_above_hull_meV_per_atom": 112, "band_gap_eV": 0.0, "states_at_fermi_level_per_eV_per_atom": 0.87, "unenhanced_sommerfeld_coefficient_mJ_per_K2_per_mol_of_atoms": 2.05, "density_g_per_cm3": 3.65, "volume_Å3_per_atom": 33.97, "magnetic_order": "ferromagnetic", "kind_of_order_is_decided_in_this_method": false, "net_moment_μB_per_formula_unit": 1.0, "dimensions_of_bonding": 2, "is_polar": false, "nearest_neighbours_Å": {"Ti–Br": 2.37, "Rb–Br": 3.74}, "neighbours": {"Rb": "12 Br at 3.74 to 3.95 Å [RbBr₁₂ cuboctahedron]", "Ti": "4 Br (3 at 2.37 and 1 at 2.40 Å) [TiBr₄ tetrahedron, angles 106 to 114°]", "Br1": "1 Ti at 2.37 Å and 1 Rb at 3.79 Å", "Br2": "1 Ti at 2.37 Å and 1 Rb at 3.74 Å", "Br3": "1 Ti at 2.37 Å and 1 Rb at 3.80 Å", "Br4": "1 Ti at 2.40 Å and 3 Rb (1 at 3.87, 1 at 3.90 and 1 at 3.95 Å)"}, "lowest_mixture_of_other_formulas": [{"formula": "Rb2TiBr6", "space_group": "Fm-3m", "share_of_atoms": 0.409, "formation_energy_eV_per_atom": -1.667, "structure_is_by_analogy": true}, {"formula": "TiBr3", "space_group": "P-1", "share_of_atoms": 0.364, "formation_energy_eV_per_atom": -1.432, "structure_is_from": "the Materials Project"}, {"formula": "TiBr4", "space_group": "C2/c", "share_of_atoms": 0.227, "formation_energy_eV_per_atom": -1.248, "structure_is_by_analogy": true}], "energy_above_that_mixture_meV_per_atom": 112}, "structure": {"cell": {"a": 6.733, "b": 6.754, "c": 9.425, "alpha": 90.22, "beta": 90.66, "gamma": 119.33}, "sites": [["Rb", "1a", 0, 0, 0], ["Ti", "2i", 0.3341, 0.6693, 0.2547], ["Br", "2i", 0.0011, 0.6755, 0.3263], ["Br", "2i", 0.3183, 0.3253, 0.3246], ["Br", "2i", 0.3261, 0.0025, 0.6732], ["Br", "2i", 0.3351, 0.6706, 0.0003]], "relaxed_in": "r²SCAN+U+rVV10 (U = 1.4 eV on Ti)", "before_relaxation": {"source": "a calculated one from the Alexandria database", "space_group": "P-3m1", "cell": {"a": 8.505, "c": 7.826}, "sites": [["Rb", "1a", 0, 0, 0], ["Ti", "2d", "1/3", "2/3", 0.196], ["Br", "2d", "1/3", "2/3", 0.8938], ["Br", "6i", 0.1811, 0.8189, 0.3003]]}}, "notes_on_the_results": {"notes": ["DFT reaches this structure both by itself and after a learned potential has taken the relaxation's first steps. No distortion of lower symmetry was looked for, except any that an order of spins or orbitals brings, so the crystal may be unstable against one.", "The crystal's relaxation began in space group P-3m1 with 11 atoms in the primitive cell, and didn't keep that symmetry.", "The strongest bonds, judged by their lengths, form layers, and the shortest contact between those is Br–Br at 3.92 Å.", "The TiBr₄ in the mixture lies 12 meV per atom below a measured form, which is in space group Pa-3 (COD 1535632).", "The magnetic order is undecided, since the lowest states are too close to rank with confidence.", "Occupations of the d shells' natural orbitals, out of 1 for each spin, with U = 1.4 eV on Ti: Ti, majority 0.63, 0.27, 0.26, 0.23, 0.17 and minority 0.24, 0.23, 0.22, 0.15, 0.12.", "The electrons with a U may settle in several states, and this is the lowest that a search found in this cell. The orbitals with a U have less symmetry than the starting structure, and the atoms were free to follow.", "Any gap is under 0.05 eV. Its Fermi level lies less than 0.1 eV above a gap of about 2.1 eV, with 1 electron between them for every 11 atoms, and about 0.1 eV below a gap of about 0.7 eV, with 1 hole between them for every 11 atoms.", "The crystal comes out as a metal with its U, which suits insulators: a U favours moments, and an order of charges or orbitals that would open a gap can be missed."]}, "run_times": {"relaxation_and_ground_state": ["The learned potential PET-MAD, first guess at the structure, which DFT may not use (11 atoms): 10 s on 4 vCPUs (Intel Xeon).", "r²SCAN+U+rVV10 single point, 5 runs (11 atoms, spin-polarised): from 55 s (18 k-points) to 3.7 min (3×3×3 k-mesh) on 4 vCPUs (Intel Xeon), summing to 12 min.", "r²SCAN+U+rVV10 search for the lowest filling of the orbitals, 5 runs (11 atoms, spin-polarised, light settings): from 33 s (12 k-points) to 7.0 min (9 k-points) on 4 vCPUs (Intel Xeon), summing to 27 min.", "r²SCAN+U+rVV10 single point, 11 runs (11 atoms, spin-polarised): from 7 s (18 k-points, light settings) to 82 s (48 k-points, light settings) on 4 vCPUs (Intel Xeon), summing to 5.7 min.", "r²SCAN+U+rVV10 single point, 23 runs (light settings): from 8 s (11 atoms, 75 k-points) to 44 s (22 atoms, 40 k-points, spin-polarised) on 16 vCPUs (Intel Xeon), summing to 8.3 min.", "r²SCAN+U+rVV10 relaxation, 12 runs (spin-polarised): from 14 s (11 atoms, 36 k-points, 2 steps) to 2.2 min (11 atoms, 90 k-points, 17 steps) on 16 vCPUs (Intel Xeon), summing to 11 min.", "r²SCAN+U+rVV10 single point with band energies, 3 runs (11 atoms, 320 k-points, spin-polarised): from 52 s (bands at 38 k-points) to 80 s (bands at 334 k-points) on 16 vCPUs (Intel Xeon), summing to 3.1 min.", "Together these used 9.0 vCPU-hours."]}}